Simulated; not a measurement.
{"formula": "Ca2GeO4", "space_group": "I4/mmm", "property": "lattice thermal conductivity", "of": {"temperature_K": 300}, "method": {"name": "harmonic phonons by finite displacements in r²SCAN", "program": "Our DFT code for the forces and phonopy 4.13 for the interpolation, with our own scripts for the force constants and sums", "known_error": "In our tests of r²SCAN, 11 of 136 crystals with a measured structure had an imaginary mode, and in 7 crystals whose lowest mode was at 20i to 73i cm⁻¹, VASP's lay within 9 cm⁻¹ of it."}, "notes": ["Wavevectors q are in the reciprocal axes of the conventional cell.", "The remaining notes are on the crystal's structure and ground state.", "A real form can lie above another if it is made at high pressure or temperature. DFT can also misrank two forms, as r²SCAN puts rutile above anatase, and hcp Co above bcc.", "The gap in r²SCAN is typically 20 to 30% too narrow, by our tests."], "caution": "Some of these results are doubtful; see the notes after them.", "structure": {"cell": {"a": 3.73, "c": 11.706}, "sites": [["Ca", "4e", 0, 0, 0.3543], ["Ge", "2a", 0, 0, 0], ["O", "4c", 0, 0.5, 0], ["O", "4e", 0, 0, 0.1614]], "relaxed_in": "r²SCAN", "starting_structure": "a calculated one from the Materials Project"}, "values": {"conductivity_W_per_m_K": null}, "ground_state": {"method": "r²SCAN", "program": "our DFT code", "energy_above_hull_meV_per_atom": 99, "magnetic_order": "none"}, "notes_on_the_results": {"notes": ["No conductivity was calculated, since the Boltzmann equation needs every phonon to be real.", "There are imaginary modes at 2 of the 10 wavevectors that were calculated. The lowest calculated mode is 109i cm⁻¹ at q = (1/2, 1/2, 1/2). It has 100% of its kinetic energy on O, and moves the atoms mostly perpendicular to c. O moves furthest. So the crystal would distort at 0 K, unless zero-point motion prevents it. Heat can make such a structure stable, which harmonic phonons can't show.", "The remaining notes are on the crystal's structure and ground state.", "The crystal lies 99 meV per atom above another structure of this formula, a measured one (COD 2104154) in space group Pnma."]}, "run_times": {"this_property": ["Our DFT code, r²SCAN single point, 25 runs: from 7 s (7 atoms, 256 k-points) to 23 s (14 atoms, 128 k-points) on 4 vCPUs (AMD EPYC), summing to 7.6 min.", "Our DFT code, r²SCAN single point, 24 runs (28 atoms, 64 k-points): 13 to 18 s each on 16 vCPUs (AMD EPYC), summing to 5.9 min.", "Our DFT code, r²SCAN DFPT permittivity and Born charges with their ground state (7 atoms, 100 k-points, further k-points of its own for the field's response): 10 s on 4 vCPUs (AMD EPYC).", "phonopy, phonon spectrum and thermal properties from given force constants (7 atoms): 2 s on 4 vCPUs (Intel Xeon).", "phonopy, phonon density of states from given force constants (7 atoms): 2 s on 4 vCPUs (Intel Xeon).", "Together these used 2.1 vCPU-hours."]}}